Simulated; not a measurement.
{"formula": "Ti2O(PO4)2·2H2O", "space_group": "P-1", "property": "dielectric response", "method": {"name": "r²SCAN perturbation theory, at 0 K", "program": "dft", "known_error": "In our tests against measurements, in r²SCAN, electronic permittivities under 5, in transition metals' compounds, were typically 10% off (4 crystals), and static ones under 20 were 4% off (85, mostly measured at room temperature), but no tested crystal was molecular or hydrogen-bonded."}, "notes": ["Harmonic stretches of bonds to H lie several per cent above the real ones.", "Any group that turns in the real crystal, and would add to the static permittivity, is held here in one orientation.", "The indices and the reflectance, at normal incidence, hold well below the gap and above the vibrations, and the polarisability is by Clausius and Mossotti's relation. A single permittivity is a mean over directions, and the single index and the reflectance follow from the mean electronic permittivity. The principal indices are listed lowest first, and the birefringence is their spread.", "Tensors have x along a and y in the plane of a and b, and a Born tensor is that of the atom at its site's listed position, with a row for each direction of the field. An element's sites are numbered in the structure's order.", "The listed frequencies are harmonic, at Γ and transverse, with each degenerate set given once. Stability away from Γ wasn't calculated.", "The remaining notes are on the crystal's structure and ground state.", "In a wide-gap oxide of Ti, V, Nb, Ta, Mo or W, the gap in r²SCAN is typically 0 to 15% below the measured edge of absorption, by our tests."], "values": {"static_permittivity": 11.6, "electronic_permittivity": 3.37, "ionic_permittivity": 8.23, "refractive_index": 1.83, "principal_refractive_indices": [1.803, 1.838, 1.863], "birefringence": 0.06, "reflectance_below_the_gap": 0.087, "electronic_polarisability_Å3_per_formula_unit": 22.1, "static_permittivity_tensor": [[10.2, 1.0, -0.5], [1.0, 13.8, -1.3], [-0.5, -1.3, 10.8]], "electronic_permittivity_tensor": [[3.32, 0.03, -0.08], [0.03, 3.44, -0.03], [-0.08, -0.03, 3.34]], "born_charges_e": [{"site": "Ti1", "mean": 4.88, "tensor": [[4.15, 0.22, -0.41], [0.3, 5.41, 0.41], [-0.11, 0.27, 5.09]]}, {"site": "Ti2", "mean": 5.99, "tensor": [[6.13, 0.45, 0.36], [0.5, 6.18, -1.42], [-0.37, -0.72, 5.66]]}, {"site": "H1", "mean": 0.48, "tensor": [[0.35, 0.01, 0.02], [0.01, 0.52, 0.03], [0.14, 0.08, 0.58]]}, {"site": "H2", "mean": 0.64, "tensor": [[0.36, -0.04, -0.08], [-0.17, 0.85, 0.47], [-0.19, 0.49, 0.71]]}, {"site": "H3", "mean": 0.61, "tensor": [[1.03, -0.4, -0.18], [-0.22, 0.47, 0], [-0.12, -0.02, 0.32]]}, {"site": "H4", "mean": 0.55, "tensor": [[0.88, -0.19, 0], [-0.14, 0.41, 0.05], [-0.05, 0.03, 0.35]]}, {"site": "P1", "mean": 5.07, "tensor": [[4.68, 0.2, -0.56], [-0.37, 5.91, 1.07], [0.14, -0.55, 4.63]]}, {"site": "P2", "mean": 4.4, "tensor": [[5.09, -0.51, 0.25], [-0.12, 3.04, -0.22], [0.17, 0.53, 5.08]]}, {"site": "O1", "mean": -2.3, "tensor": [[-2.98, 0.03, -1.34], [0.27, -1.51, -0.24], [-1.29, -0.14, -2.42]]}, {"site": "O2", "mean": -2.09, "tensor": [[-2.87, -0.07, 1.29], [-0.27, -1.1, 0.21], [1.2, -0.1, -2.31]]}, {"site": "O3", "mean": -2.41, "tensor": [[-1.16, 0.22, 0.26], [0.54, -3.53, -2.18], [0.3, -1.54, -2.54]]}, {"site": "O4", "mean": -1.03, "tensor": [[-1.1, -0.19, 0.18], [-0.2, -1.02, 0.22], [0.16, 0.25, -0.98]]}, {"site": "O5", "mean": -1.85, "tensor": [[-1.69, 1.01, 0.28], [0.65, -2.47, -0.27], [0.36, -0.61, -1.39]]}, {"site": "O6", "mean": -2.4, "tensor": [[-1.88, -1.19, 0.71], [-1.16, -3.7, 1.29], [0.77, 1.5, -1.61]]}, {"site": "O7", "mean": -1.19, "tensor": [[-1.49, 0.2, -0.26], [-0.02, -0.99, -0.44], [-0.28, -0.32, -1.1]]}, {"site": "O8", "mean": -2.19, "tensor": [[-1.71, 0.24, -0.51], [0.15, -0.97, -0.17], [-1.0, -0.5, -3.88]]}, {"site": "O9", "mean": -2.54, "tensor": [[-1.12, -0.17, 0.07], [0.03, -5.13, 1.02], [0, 1.34, -1.38]]}, {"site": "O10", "mean": -2.33, "tensor": [[-3.16, -0.01, 1.65], [-0.07, -1.42, -0.04], [1.48, 0.04, -2.42]]}, {"site": "O11", "mean": -2.29, "tensor": [[-3.52, 0.19, -1.72], [0.28, -0.96, 0.21], [-1.31, -0.06, -2.38]]}], "infrared_active_frequencies_cm-1": [57, 107, 139, 148, 169, 194, 205, 209, 222, 231, 247, 261, 267, 279, 280, 298, 300, 304, 325, 336, 364, 374, 378, 400, 407, 451, 454, 484, 507, 540, 572, 592, 594, 615, 618, 640, 669, 717, 724, 776, 965, 988, 1003, 1006, 1044, 1070, 1119, 1190, 1573, 1648, 3449, 3519, 3590, 3710], "permittivity_that_each_adds": [0.3, 0.08, 0.07, 0.01, 0.04, 0.01, 0.29, 0.03, 0.15, 0.2, 0.54, 0.01, 1.01, 0.18, 0.41, 0.72, 0.33, 0.14, 0.14, 0.2, 0.11, 0.63, 0.12, 0.11, 0.57, 0.05, 0.09, 0.14, 0.06, 0.01, 0.01, 0.06, 0.07, 0.05, 0.02, 0.01, 0.04, 0.28, 0.03, 0.07, 0.3, 0.2, 0.18, 0.07, 0.05, 0.02, 0.0, 0.02, 0.0, 0.01, 0.01, 0.01, 0.0, 0.0], "other_optical_frequencies_cm-1": [59, 80, 102, 107, 118, 126, 136, 159, 169, 188, 202, 212, 217, 237, 251, 265, 271, 289, 302, 315, 330, 339, 350, 380, 385, 401, 407, 438, 451, 463, 468, 524, 552, 567, 597, 614, 619, 644, 654, 696, 705, 729, 772, 968, 993, 997, 1010, 1025, 1051, 1079, 1145, 1588, 1648, 3450, 3511, 3589, 3707], "highest_polar_longitudinal_frequency_cm-1": 3715}, "structure": {"cell": {"a": 5.166, "b": 8.725, "c": 9.787, "alpha": 73.41, "beta": 85.64, "gamma": 85.23}, "sites": [["Ti", "2i", 0.0541, 0.3721, 0.3058], ["Ti", "2i", 0.2658, 0.7629, 0.1608], ["H", "2i", 0.1462, 0.852, 0.4621], ["H", "2i", 0.2323, 0.6611, 0.9019], ["H", "2i", 0.4174, 0.5481, 0.8246], ["H", "2i", 0.3731, 0.7898, 0.5605], ["P", "2i", 0.2197, 0.172, 0.068], ["P", "2i", 0.2489, 0.3172, 0.6206], ["O", "2i", 0.0414, 0.7777, 1.0017], ["O", "2i", 0.031, 0.2176, 0.7083], ["O", "2i", 0.2031, 0.225, 0.206], ["O", "2i", 0.1883, 0.8224, 0.5616], ["O", "2i", 0.1912, 0.4952, 0.611], ["O", "2i", 0.2416, 0.5354, 0.2131], ["O", "2i", 0.2446, 0.6012, 0.8308], ["O", "2i", 0.2685, 0.2954, 0.4686], ["O", "2i", 0.2763, 0.9918, 0.1049], ["O", "2i", 0.4388, 0.2583, 0.9686], ["O", "2i", 0.4901, 0.7442, 0.3151]], "relaxed_in": "r²SCAN", "starting_structure": "a measured one from the Crystallography Open Database"}, "ground_state": {"method": "r²SCAN", "program": "dft", "energy_above_hull_meV_per_atom": 0, "magnetic_order": "none"}, "notes_on_the_results": {"notes": ["Of the 8.23 that the ions add to the mean permittivity, 1.01 comes from the vibration at 267 cm⁻¹ (kinetic energy 52% O, 32% Ti and 14% H) and 0.72 from that at 298 cm⁻¹ (58% O and 28% Ti). The lowest vibration that adds 0.1 or more is at 57 cm⁻¹ (92% O), and adds 0.30. The polar vibrations' mean frequency, weighted by what each adds and taken over inverse squares, is 213 cm⁻¹.", "The lowest optical vibration's kinetic energy is 92% O, and the highest one's 94% H.", "The structure's symmetry forbids piezoelectricity."]}, "run_times": {"this_property": ["r²SCAN DFPT Γ-point phonons, permittivity and Born charges with their ground state (38 atoms, 24 k-points, further k-points of its own for the field's response): 2.0 min on 16 vCPUs (Intel Xeon)."]}}